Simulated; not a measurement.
{"formula": "Ca2ZrNi9", "space_group": "R-3m", "property": "magnetic ground state among collinear orders", "method": {"name": "r²SCAN", "program": "dft", "known_error": "On metals of V to Ni other than oxides and halides in our tests, it told rightly whether a magnet has a net moment or is an antiferromagnet in 82 of 96, made strong magnets' net moments 14% too large on average, and gave moments to 13 of 22 that have no magnetic order. Its competing phases and elements may have used any of our builds. Put on one zero, their energies agreed within 0.13 meV per atom in nine of ten, but about one magnetic run in fifty ended in another state."}, "notes": ["The moments are spins alone, and a site's is that within a sphere whose radius is about 0.4 of its atom's shortest bond.", "A label such as Ni1 counts that element's sites, in the structure's order.", "Moments that are too large can reverse the polarisation's sign, as they do in iron.", "In our tests r²SCAN made most magnetic metals' net moments too large, a few by over half. A weak moment can be several times too large, and even a large one may not be real."], "caution": "Some of these results are doubtful; see the notes after them.", "values": {"magnetic_order": "ferromagnetic", "kind_of_order_is_decided_in_this_method": false, "net_moment_μB_per_formula_unit": 2.24, "magnetisation_T": 0.16, "site_moments_μB": {"Ca": -0.04, "Zr": -0.12, "Ni1": 0.19, "Ni2": 0.33, "Ni3": 0.36}, "spin_polarisation_at_fermi_level_percent": -30, "list_of_orders": [{"order": "parallel spins", "energy_meV_per_magnetic_atom": 0}, {"order": "spins opposed in all of the Ni3–Ni3 pairs at 4.47 Å (0.3 μB on only 8/9 of the Ni)", "energy_meV_per_magnetic_atom": 3.9}, {"order": "no moments", "energy_meV_per_magnetic_atom": 13.0}]}, "structure": {"cell": {"a": 4.836, "c": 24.304}, "sites": [["Ca", "6c", 0, 0, 0.1406], ["Zr", "3a", 0, 0, 0], ["Ni", "3b", 0, 0, 0.5], ["Ni", "6c", 0, 0, 0.3331], ["Ni", "18h", 0.1662, 0.8338, 0.4126]], "relaxed_in": "r²SCAN", "starting_structure": "a calculated one from the Alexandria database"}, "ground_state": {"method": "r²SCAN", "program": "dft", "energy_above_hull_meV_per_atom": 49}, "notes_on_the_results": {"notes": ["By their coarse meshes of k-points, the list's energies can be several meV off.", "The polarisation is averaged over about 0.1 eV, and is negative since it favours the minority spin.", "The magnetic order is undecided, since the lowest states are too close to rank with confidence. One of them has opposed spins and no net moment, and the values are for another. DFT often gives a metal weak moments that the real one lacks, so this one's may not be real.", "This is the lowest state found from nine collinear starts. The list's distances and energies, per Ni, are from rougher runs with fewer k-points, on the structure relaxed from parallel spins. With the two compared states relaxed and with the full k-points, the best other state lies 3.7 meV per Ni higher."]}}